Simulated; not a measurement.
{"formula": "YZrMn4Ge4", "space_group": "P4/mmm", "property": "electric field gradients and quadrupole couplings", "method": {"name": "r²SCAN", "program": "dft", "known_error": "In our tests on 74 crystals, none a known magnet or with a U, 83 quadrupole couplings lay typically 10% from the measured ones, but small ones can be far off, and in four salts with nearly degenerate d orbitals Fe's Mössbauer splittings were mostly 1.6 to 3 times too large."}, "notes": ["The gradients are for atoms at rest. Vzz is the tensor's principal value of largest size. A coupling is the size of eQVzz/h, for the isotope's tabulated quadrupole moment Q (Stone, IAEA, INDC(NDS)-0833, 2021). A site's number counts its element's sites in the structure's order.", "The gradients are those of the magnetic state, whose order, uneven filling of the orbitals or slight distortion can give a site a gradient or an asymmetry that the structure's symmetry forbids. Where it makes a site's atoms differ, the largest is given. An NQR line leaves out the hyperfine field of that order, which would split it.", "The remaining notes are on the crystal's structure and ground state.", "r²SCAN can give a metal moments that are too large, or that the real one lacks, and can choose the wrong order.", "r²SCAN's large moments on Mn made several metals' volumes over 5% too large in our tests."], "caution": "Some of these results are doubtful; see the notes after them.", "values": {"sites": {"Y": {"Vzz_1e21_V_per_m2": -0.67, "asymmetry": 0.0}, "Zr": {"Vzz_1e21_V_per_m2": -2.98, "asymmetry": 0.0, "isotope": "91Zr", "quadrupole_coupling_size_MHz": 12.7, "highest_NQR_line_MHz": 3.8}, "Mn": {"Vzz_1e21_V_per_m2": 0.57, "asymmetry": 0.01, "Vzz_axis": "at right angles to c", "isotope": "55Mn", "quadrupole_coupling_size_MHz": 4.58, "highest_NQR_line_MHz": 1.38}, "Ge1": {"Vzz_1e21_V_per_m2": 5.69, "asymmetry": 0.0, "isotope": "73Ge", "quadrupole_coupling_size_MHz": 27.0, "highest_NQR_line_MHz": 4.49}, "Ge2": {"Vzz_1e21_V_per_m2": 9.01, "asymmetry": 0.0, "isotope": "73Ge", "quadrupole_coupling_size_MHz": 42.7, "highest_NQR_line_MHz": 7.11}}}, "structure": {"cell": {"a": 3.956, "c": 11.007}, "sites": [["Y", "1a", 0, 0, 0], ["Zr", "1d", 0.5, 0.5, 0.5], ["Mn", "4i", 0, 0.5, 0.2549], ["Ge", "2g", 0, 0, 0.3903], ["Ge", "2h", 0.5, 0.5, 0.1161]], "relaxed_in": "r²SCAN", "starting_structure": "a calculated one, made by putting other elements into a structure from the Materials Project or the Crystallography Open Database and relaxing it with the learned potential PET-OMat"}, "ground_state": {"method": "r²SCAN", "program": "dft", "energy_above_hull_meV_per_atom": 58, "magnetic_order": "antiferromagnetic"}, "notes_on_the_results": {"notes": ["Among the atoms of Mn, Vzz lies along 2 different directions.", "By Löwdin's projections, Mn's d orbitals hold 5.68 electrons, and dxy + dx²−y² − (dxz + dyz)/2 − dz² is +0.04, with z along the axis of Vzz. These counts move charge from anions to cations, so they compare only between sites with like neighbours, and to about 0.03 electron. A positive imbalance makes Vzz more positive, but uneven p orbitals, which aren't counted, often outweigh it.", "At Y, Zr, Ge1 and Ge2, a coarser mesh of k-points may change the gradient by up to a quarter, or by 0.04 × 10²¹ V/m² where it is small."]}, "run_times": {"this_property": ["r²SCAN single point with electric field gradients, 2 runs (10 atoms, spin-polarised): 54 s (1,024 k-points) and 93 s (2,250 k-points) on 16 vCPUs (AMD EPYC).", "r²SCAN single point (10 atoms, 648 k-points, spin-polarised): 42 s on 16 vCPUs (AMD EPYC).", "Together these used 50 vCPU-minutes."]}}